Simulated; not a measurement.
{"formula": "Tl3PmDy2Se6", "space_group": "C2/m", "property": "refractive index and optical absorption", "method": {"name": "r²SCAN+rVV10 by independent particles, moved to HSE06's gap, without excitons, local fields, phonons or spin–orbit coupling", "program": "our DFT code", "known_error": "We have no test with 4f electrons held in the core, and in our tests on 54 other crystals with direct gaps over 1.2 eV, it missed the refractive index measured below the gap by 3% on average."}, "notes": ["If p, d or f levels of Tl form a band edge, spin–orbit coupling mixes them, which can brighten a weak or forbidden transition, though not one that parity forbids. The 4f electrons of Pm and Dy are held in the core, so every transition from or to them is missing, and the real crystal can absorb light below these onsets.", "The onsets share the error of HSE06's gap. In our tests on six semiconductors with 4f electrons in the core, HSE06's gap was narrower than the measured one, mostly an edge of absorption, by 0.35 eV on average and by up to 0.6.", "Coordinates of k are in the reciprocal axes of the conventional cell.", "The remaining notes are on the crystal's structure and ground state.", "Pm and Dy are calculated as trivalent, with their 4f electrons held in the core, so those moments and levels are left out. Their PAW files are pslibrary's, regenerated with an added f projector that was set by agreement with VASP.", "The gap in r²SCAN+rVV10 is typically 20 to 30% too narrow, by our tests.", "The ground state's values with spin–orbit coupling are our DFT code's without it, plus the changes that VASP finds in r²SCAN, since our DFT code can't add it with our PAW files that hold 4f electrons in the core."], "caution": "Some of these results are doubtful; see the notes after them.", "structure": {"cell": {"a": 7.219, "b": 12.5, "c": 8.053, "beta": 107.38}, "sites": [["Tl", "2a", 0, 0, 0], ["Tl", "4g", 0, 0.3352, 0], ["Pm", "2d", 0, 0.5, 0.5], ["Dy", "4h", 0, 0.1669, 0.5], ["Se", "4i", 0.2282, 0, 0.7065], ["Se", "8j", 0.2397, 0.3298, 0.7084]], "relaxed_in": "r²SCAN+rVV10", "starting_structure": "a calculated one from the Alexandria database"}, "values": {"refractive_index_at_long_wavelengths": 2.74, "electronic_permittivity": 7.52, "refractive_index_at_589_nm": 3.0, "refractive_index_at_589_nm_by_polarisation": {"along b": 2.97, "along a": 2.97, "perpendicular to the ab plane": 3.07}, "birefringence_at_long_wavelengths": 0.078, "birefringence_at_589_nm": 0.101, "abbe_number": null, "onset_of_direct_absorption_at_1_per_μm_eV": 2.77, "onset_above_band_gap_eV": 1.06, "onset_of_direct_absorption_at_10_per_μm_eV": 3.43, "direct_absorption_at_589_nm_per_μm": 0, "efficiency_of_an_ideal_solar_cell_0.5_μm_thick_by_direct_absorption_percent": 4.6}, "ground_state": {"method": "r²SCAN+rVV10", "program": "our DFT code", "energy_above_hull_meV_per_atom": 2, "magnetic_order_without_4f_moments": "none"}, "notes_on_the_results": {"notes": ["Every transition is moved up by 0.29 eV, which makes the least direct gap 2.18 eV, as in HSE06. The band gap in HSE06 is 1.70 eV, and without phonons nothing is absorbed between the two.", "The transition across r²SCAN+rVV10's least direct gap, at the zone-boundary point k = (0, 0, 0.5), is weak: its Kane energy 2|p|²/m is 0.08 eV, as a mean over polarisations. The first transition at that point whose mean Kane energy is 1 eV or more lies 1.13 eV higher.", "Direct absorption that is under 1 per μm, but can still matter in a thick piece, begins at the least direct gap of 2.18 eV.", "The polarisations' onsets lie close together: their spread, from where one reaches 1 per μm to where all do, is 0.07 eV.", "Up to 9 eV, the mean ε₂, smoothed by 0.1 eV, has peaks of 14 at 3.9 eV, 15 at 4.9 eV and 3.4 at 8.1 eV.", "The mean index rises by 0.2548 from 656 to 486 nm, for an Abbe number of 7.9, which doesn't count, since the crystal absorbs at or near those wavelengths.", "Sunlight (AM1.5G) offers 22.4 mA/cm² above the band gap of 1.70 eV, of which a film 500 nm thick on a mirror, with no reflection at its front, absorbs 3.7 by direct transitions. With only the radiative loss of a perfect absorber with that gap, a film's efficiency would be 4.6%. With so indirect a gap a real film also absorbs with a phonon's help, as silicon does, and could be far more efficient.", "Spin–orbit coupling, which is left out, narrows the least direct gap by an estimated 0.19 eV, and may move the onsets by as much. The absorption at 589 nm could then be much stronger."]}, "run_times": {"this_property": ["Our DFT code, HSE06 single point with band energies (12 atoms, 45 k-points, bands at 6 k-points): 7.8 min on 16 vCPUs (Intel Xeon).", "Our DFT code, r²SCAN+rVV10 single point with independent-particle optics (12 atoms, 48 k-points, 161 bands, k·p interpolation between the k-points): 1.7 min on 4 vCPUs (Intel Xeon).", "Our DFT code, r²SCAN+rVV10 single point with independent-particle optics (12 atoms, 48 k-points, 1 k-point for the optics, 38 empty bands): 39 s on 4 vCPUs (Intel Xeon).", "Together these used 2.2 vCPU-hours."]}}